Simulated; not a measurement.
{"subject": "Segregation of Zn to the coincidence interface of Rh(111) with Al-terminated α-Al2O3(0001)", "series": ["Guests at the coincidence interface of Rh(111) with Al-terminated α-Al2O3(0001), in which the guest changes", "Zn at the interfaces of Rh (fcc), in which the other material or the faces that meet changes"], "method": "Plane-wave PAW r²SCAN, at a cutoff of 540 eV, with no spin–orbit coupling, zero-point energy or entropy. The periodic cell has 164 sites and one guest for every 0.75 nm² of the interface, 9.3 Å from its images. Its size is fixed, and its second interface, whose atoms are held, is 15.2 Å away across the Rh. The learned potential PET-MAD proposed forms at the interface from 19 starts. r²SCAN relaxed 4 of those forms, mostly the likeliest to be lowest. The perfect crystal, in a cell of 108 sites, was searched likewise. The starts had the guest both on sites and in holes, and an atom that it replaces goes to the perfect crystal. A guest beside a vacancy wasn't tried, and a large one may lie lower there. Nor was it tried on the sites of the Al2O3 or inside that, where it may lie lower. Relaxations ran to 0.015 eV/Å, looser than the program's default, on 6 k-points with a Gaussian smearing of 0.25 eV. Each energy is a single point on 33 k-points, at a smearing of 0.15 eV, with a search for lower electronic states, extrapolated to no smearing. In those the program solves a few k-points and interpolates to the rest, which isn't its default, and the search's trials take a coarser mesh. The other cells' meshes are about as dense. The other methods are such single points on r²SCAN's lowest structures, scaled to their own volume of Rh: PBEsol (510 eV, lengths × 0.9943) and RPBE (510 eV, lengths × 1.0142). Neighbours are an element's atoms up to 1.25 times as far as its nearest. A segregation energy is a form's energy less that of the guest's lowest form in the perfect crystal, so a negative one means that the interface binds it. Whether the guest would dissolve or precipitate isn't tested.", "known_errors": "In our tests on 6 cases at interfaces, twice the area moved the lowest segregation energy by 0.04 eV on average (8% of the mean size, and at most 0.11 eV), and the change in the work of separation by 0.07 eV on average (8% of the mean size, and at most 0.18 eV). Harder searches on other potentials found a form over 0.05 eV lower, in the bulk or at the interface, in none of 20 random cases, and on the faces in 4 of 20. None of those tests had a compound wire or SiO2. ", "lab_check": "Too few measurements could be compared to pass or fail our segregation energies at interfaces. Against the only one, a loosely measured enthalpy at Al's interface with Al₂O₃, r²SCAN bound the guest too weakly, by 57% of the measured size.", "clean_interface": {"method": "r²SCAN", "surface_cells_of_wire_and_partner": [3, 1], "angle_between_their_shortest_lattice_vectors_deg": 30.0, "wire_strain_percent": 0, "partner_principal_strains_percent": [-2.2, -2.2], "wire_thickness_A": 15.2, "partner_thickness_A": 9.7, "wire_atoms_in_a_full_layer": 12, "wire_atoms_added_at_the_interface": 0, "wires_outer_layers": [{"atoms": 12, "spacing_from_the_partners_first_layer_A": 1.94}], "pairs_across_the_interface": {"Rh-Al": {"shortest_A": 2.54, "within_3.16_A": {"pairs_per_nm2": 16.0, "mean_A": 2.54}}, "Rh-O": {"shortest_A": 2.33, "within_2.5_A": {"pairs_per_nm2": 16.0, "mean_A": 2.33}}}, "work_of_separation_J_m2": 1.43, "work_of_parting_one_layer_within_the_wire_J_m2": 4.7, "found_by": "learned potentials' searches over translations and the number of the wire's atoms, with the lowest forms relaxed in r²SCAN. The orientation and termination were chosen, and the interface was kept sharp.", "works_between_the_materials": "They're of this form in a slab with the oxide's far face bare, since a second interface raises them."}, "doubts": ["Some of these results are doubtful; see the notes after them."], "in_the_perfect_crystal": [{"form": "in place of Rh", "r²SCAN": {"site_without_the_guest": {"neighbours": "12 Rh at a mean 2.69 Å", "Voronoi_volume_A3": 13.7}, "guest_to_neighbours_A": {"Rh": [2.69, 2.69, 2.69, 2.69, 2.69, 2.69, 2.69, 2.69, 2.69, 2.69, 2.69, 2.69]}, "guest_Voronoi_volume_A3": 13.7, "largest_move_of_the_host_A": 0.01, "guest_Bader_charge_e": 0.52}}], "at_the_interface": [{"form": "in place of Rh, 3.1 Å from the plane", "such_places_per_nm2": 5.33, "r²SCAN": {"site_without_the_guest": {"neighbours": "12 Rh at a mean 2.68 Å", "Voronoi_volume_A3": 13.5}, "guest_to_neighbours_A": {"Rh": [2.65, 2.65, 2.65, 2.67, 2.67, 2.67, 2.68, 2.68, 2.68, 2.68, 2.68, 2.68]}, "guest_Voronoi_volume_A3": 13.5, "largest_move_of_the_host_A": 0.04, "guest_Bader_charge_e": 0.55, "segregation_energy_eV": -0.29}}, {"form": "in place of Rh, 3.2 Å from the plane", "such_places_per_nm2": 5.33, "r²SCAN": {"site_without_the_guest": {"neighbours": "12 Rh at a mean 2.68 Å", "Voronoi_volume_A3": 13.5}, "guest_to_neighbours_A": {"Rh": [2.65, 2.65, 2.66, 2.67, 2.67, 2.67, 2.68, 2.68, 2.68, 2.68, 2.68, 2.68]}, "guest_Voronoi_volume_A3": 13.5, "largest_move_of_the_host_A": 0.03, "guest_Bader_charge_e": 0.55, "segregation_energy_eV": -0.28}}, {"form": "in place of Rh, 3.1 Å from the plane (the roomiest site)", "such_places_per_nm2": 5.33, "r²SCAN": {"site_without_the_guest": {"neighbours": "12 Rh at a mean 2.70 Å", "Voronoi_volume_A3": 13.8}, "guest_to_neighbours_A": {"Rh": [2.68, 2.68, 2.68, 2.68, 2.68, 2.68, 2.68, 2.68, 2.68, 2.75, 2.75, 2.75]}, "guest_Voronoi_volume_A3": 13.9, "largest_move_of_the_host_A": 0.03, "guest_Bader_charge_e": 0.55, "segregation_energy_eV": -0.19}}, {"form": "in place of Rh, 1.0 Å from the plane (the tightest site)", "such_places_per_nm2": 15.99, "r²SCAN": {"site_without_the_guest": {"neighbours": "1 O at a mean 2.33 Å, 1 Al at a mean 2.54 Å and 9 Rh at a mean 2.69 Å", "Voronoi_volume_A3": 13.5}, "guest_to_neighbours_A": {"O": [2.43], "Al": [2.61], "Rh": [2.62, 2.62, 2.63, 2.63, 2.64, 2.65, 2.68, 2.78, 2.78]}, "guest_Voronoi_volume_A3": 13.7, "largest_move_of_the_host_A": 0.05, "guest_Bader_charge_e": 0.5, "segregation_energy_eV": -0.19}}], "lowest_form": {"segregation_energy_eV": {"r²SCAN": -0.29, "PBEsol": -0.25, "RPBE": -0.25}, "agreement": "The methods agree on the sign. In r²SCAN, PBEsol and RPBE the interface binds the guest. They span 0.04 eV, or 14% of the largest."}, "cohesion": {"method": "The cell is parted between its two materials by 13 Å of vacuum, with a dipole correction, and relaxed. The change in the work of separation is the guest's energy on the faces less that in its lowest form at the interface (Rice and Wang's measure), so a positive one strengthens it and a negative one embrittles it. This is ideal brittle parting, with no plasticity, and it matters only as far as the guest gathers there. r²SCAN relaxed 2 of the potential's forms on the faces. The two materials stay joined at the cell's second interface.", "lab_check": "This sort missed its lab check, of the sign of a guest's effect on adhesion. With the guest in the lowest form that counted on either face, r²SCAN (in some cases r²SCAN+rVV10) had the right sign in 12 of 13 cases where it lowers a measured adhesion, and in 6 of 11 where it raises one (3 of 11 before we found values on oxides' faces unsound, and stopped counting them). With the guest kept on the wire's face those were 9 of 13 and 9 of 11. Most of the measurements are loose, and a bare face can be far more reactive than a real one.", "doubts": ["Some of these results are doubtful; see the notes after them."], "with_the_guest_on_the_face_of_the_wire": {"form": "in place of Rh, 0.1 Å beyond the outermost plane of the face of Rh", "r²SCAN": {"site_without_the_guest": {"neighbours": "9 Rh at a mean 2.68 Å"}, "guest_to_neighbours_A": {"Rh": [2.69, 2.69, 2.69, 2.69, 2.7, 2.7, 2.76, 2.76, 2.76]}, "largest_move_of_the_host_A": 0.02, "guest_Bader_charge_e": 0.41, "change_in_work_function_eV": -0.06, "segregation_energy_eV": -0.53}, "change_in_work_of_separation_eV_per_guest": {"r²SCAN": -0.24, "PBEsol": -0.34, "RPBE": -0.27}, "at_this_coverage": {"r²SCAN": {"J_m2": -0.05, "percent_of_the_clean_work": -3.6}}, "agreement": "The methods agree on the sign. In r²SCAN, PBEsol and RPBE it lowers the work of this parting, which may not be the easiest. They span 0.10 eV, or 29% of the largest."}, "with_the_guest_on_the_face_of_the_other_material": "No value is given. In this cell a guest there can trade electrons with the wire, through the second interface, which it couldn't once they were parted. ", "notes_on_the_results": {"doubts": ["In r²SCAN, on the faces, the cell without the guest is magnetic, which may be an artefact."]}}, "structure": {"about": "The lowest form at the interface, relaxed in r²SCAN, in Å, from the guest outwards. The interface is normal to z.", "cell": [[8.062, 4.655, 0.0], [-8.062, 4.655, 0.0], [0.0, 0.0, 24.9]], "atoms": "Zn 0.00 0.00 0.00; Rh -0.06 1.53 2.17; Rh 1.35 -0.72 2.17; Rh -1.30 -0.81 2.17; Rh -1.34 0.78 -2.17; Rh 0.00 -1.55 -2.18; Rh 1.34 0.78 -2.18; Rh 2.68 0.00 0.00; Rh 1.34 2.32 0.03; Rh -2.68 0.00 0.03; Rh 1.34 -2.32 0.03; Rh -1.34 2.32 0.00; Rh -1.34 -2.32 0.00; Rh 0.00 3.10 -2.16; Rh 2.68 -1.55 -2.16; Rh -2.68 -1.55 -2.16; Rh 2.75 1.50 2.19; Rh -2.67 1.63 2.19; Rh -0.08 -3.13 2.19; Rh 3.96 -0.82 2.19; Rh -1.27 3.84 2.19; Rh -2.69 -3.02 2.19; Rh -1.34 -0.78 -4.37; Rh 1.34 -0.77 -4.37; Rh 0.00 1.55 -4.37; Rh -4.03 0.78 -2.17; Rh 4.03 0.78 -2.17; Rh 4.03 2.33 0.01; Rh 0.00 -4.65 0.01; Rh -4.03 2.33 0.01; Rh -4.11 -0.83 2.19; O -1.25 -0.86 4.54; O -0.12 1.52 4.54; O 1.37 -0.65 4.54; Al 1.35 -2.31 4.13; Al 1.33 2.32 4.13; Al -2.68 -0.01 4.13; Rh 2.69 1.55 -4.37; Rh -2.69 1.55 -4.37; Rh 0.00 -3.11 -4.37; Rh 5.37 0.00 0.03; Rh -5.38 0.00 0.00; O -0.11 -3.13 4.52; O -2.65 1.66 4.52; O 2.77 1.47 4.52; Al 0.00 0.00 5.51; Rh -5.29 1.50 2.19; Rh 4.03 -0.77 -4.37; Rh -1.35 3.87 -4.37; Rh -2.68 -3.10 -4.37; Rh 2.68 -3.10 -4.37; Rh 1.35 3.87 -4.37; Rh -4.03 -0.77 -4.37; Rh 5.37 -1.55 -2.17; Rh -5.37 -1.55 -2.17; O -2.65 -2.99 4.52; O 3.91 -0.80 4.52; O -1.26 3.79 4.52; O -4.15 -0.80 4.52; Al -1.34 -2.32 5.76; Al -1.34 2.32 5.76; Al 2.68 0.00 5.76; Rh 0.00 0.00 -6.56; Al 5.37 0.00 4.13; O -1.26 0.72 6.70; O 0.01 -1.46 6.70; O 1.26 0.73 6.70; Rh -6.72 -0.68 2.19; Rh 6.72 0.77 -2.17; Rh -6.72 0.77 -2.17; Rh 1.34 2.33 -6.58; Rh -2.69 0.00 -6.58; Rh 1.34 -2.33 -6.58; Rh 2.69 0.00 -6.58; Rh -1.35 -2.33 -6.58; O -5.29 1.47 4.52; Rh -1.34 2.33 -6.58; Al 0.00 -4.65 5.50; Al -4.03 2.33 5.50; Al 4.03 2.33 5.50; O -2.78 -1.60 6.69; O 0.01 3.20 6.69; O 2.77 -1.61 6.69; O -4.02 0.87 6.68; O 1.26 -3.92 6.68; O 2.77 3.05 6.68; O 4.04 0.87 6.68; Al -5.37 0.00 5.76; Rh 0.00 -4.65 -6.55; Rh -4.03 2.32 -6.55; Rh 4.03 2.32 -6.55; Al -2.69 0.00 7.62; Al 1.34 -2.33 7.62; Al 1.34 2.33 7.62; O -6.69 -0.66 4.52; Al 0.00 0.00 8.11; Rh 5.37 0.00 -6.58; Rh -5.38 0.00 -6.59; O 5.29 -1.60 6.68; Rh 0.00 -1.54 -8.75; Rh -1.33 0.77 -8.75; Rh 1.33 0.77 -8.75; O -1.45 -0.74 8.90; O 1.36 -0.88 8.90; O 0.08 1.62 8.90; Rh 2.70 -1.56 -8.75; Rh 0.00 3.12 -8.75; Rh -2.70 -1.56 -8.75; Al 5.38 0.00 7.62; Al -4.03 -2.33 8.10; Al 0.00 4.65 8.10; Al 4.03 -2.33 8.10; O 0.08 -3.03 8.90; O -2.67 1.45 8.90; O 2.59 1.59 8.90; O 6.80 0.72 6.68; Rh 2.70 3.09 -8.75; Rh -4.03 0.79 -8.75; Rh 1.33 -3.88 -8.75; Rh 4.03 0.79 -8.75; O -3.95 -0.71 8.89; O 2.59 -3.07 8.89; O 1.36 3.77 8.89; O 4.11 -0.70 8.89; Al -1.34 -2.33 9.95; Al -1.34 2.33 9.95; Al 2.69 0.00 9.95; Rh 5.36 -1.56 -8.75; O 5.40 1.44 8.89; Al -2.69 0.00 10.20; Al 1.34 -2.33 10.20; Al 1.34 2.33 10.20; Rh -1.35 -0.78 -10.91; Rh 1.36 -0.78 -10.91; Rh 0.00 1.56 -10.91; Rh 6.73 0.77 -8.75; O 6.62 -0.74 8.89; O -0.04 -1.62 11.07; O -1.38 0.84 11.07; O 1.42 0.78 11.07; Al -5.37 0.00 9.95; Rh 0.00 -3.09 -10.91; Rh -2.68 1.55 -10.91; Rh 2.68 1.54 -10.91; O -2.61 -1.55 11.07; O 2.65 -1.48 11.07; O -0.04 3.04 11.07; Al 5.38 0.00 10.20; Rh -2.68 -3.11 -10.91; Rh -1.35 3.87 -10.91; Rh 4.03 -0.76 -10.91; Rh -4.03 -0.76 -10.91; Al 0.00 0.00 11.66; O -1.38 -3.81 11.07; O -2.61 3.10 11.07; O 3.99 0.71 11.07; O -4.07 0.71 11.07; Rh -5.38 1.54 -10.91; O -5.41 -1.48 11.07; Al -4.03 -2.33 11.66; Al 4.03 -2.33 11.66; Rh -6.71 -0.78 -10.91; O -6.64 0.78 11.07; Al -8.06 0.00 11.66"}, "notes_on_the_results": {"doubts": ["In r²SCAN, at the interface, the cell without the guest is magnetic, which may be an artefact."]}, "run_times": ["relaxations with the learned potential PET-MAD, which propose the guest's sites, 3 runs (108 to 164 atoms): 60 to 418 s each on 16 vCPUs (AMD EPYC, Intel Xeon).", "r²SCAN relaxation, 9 runs (108 to 164 atoms): 141 to 1,003 s each on 8 vCPUs (AMD EPYC, AMD EPYC 9755, Intel Xeon).", "r²SCAN single point, with a search for lower electronic states, in the DFT code, 7 runs (108 to 164 atoms): 40 to 174 s each on one H100.", "r²SCAN single point, with a search for lower electronic states, in the DFT code (108 atoms): 515 s on 16 vCPUs (AMD EPYC).", "PBEsol stresses of the perfect crystal, for its lattice, in the DFT code (1 atoms): 6 s on 16 vCPUs (AMD EPYC).", "PBEsol single point, with a search for lower electronic states, in the DFT code (108 atoms): 177 s on 16 vCPUs (AMD EPYC).", "PBEsol single point, with a search for lower electronic states, in the DFT code, 2 runs (108 to 164 atoms): 31 to 33 s each on one H200.", "RPBE stresses of the perfect crystal, for its lattice, in the DFT code (1 atoms): 5 s on 16 vCPUs (AMD EPYC).", "RPBE single point, with a search for lower electronic states, in the DFT code (108 atoms): 718 s on 16 vCPUs (Intel Xeon).", "RPBE single point, with a search for lower electronic states, in the DFT code, 5 runs (108 to 164 atoms): 22 to 61 s each on one H100.", "PBEsol single point, with a search for lower electronic states, in the DFT code (164 atoms): 379 s on 32 vCPUs (AMD EPYC).", "RPBE single point, with a search for lower electronic states, in the DFT code (164 atoms): 493 s on 32 vCPUs (AMD EPYC).", "r²SCAN relaxation (164 atoms): 21 s on one H200.", "r²SCAN relaxation, 3 runs (164 atoms): 292 to 514 s each on 16 vCPUs (AMD EPYC).", "r²SCAN single point, with a search for lower electronic states, in the DFT code, 2 runs (164 atoms): 1,643 to 2,239 s each on 32 vCPUs (AMD EPYC, Intel Xeon).", "PBEsol single point, with a search for lower electronic states, in the DFT code, 3 runs (164 atoms): 36 to 54 s each on one H100."]}